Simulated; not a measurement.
{"fragment": "Al(CH3)", "formula": "AlCH3", "covered_by": "CH*, 6 in the cell, or 6.4 a nm²", "face": "NiAl(110)", "about": "Part of a network of reactions for the thermal atomic layer deposition of NiAl on itself. The slab was cut from the crystal at rev-vdW-DF2's lattice (a = 2.881 Å), and is 6.2 Å thick, with its lowest 50% of atoms held and Al and Ni outermost. In rev-vdW-DF2 it had the lowest surface energy of 8 endings of 5 low-index faces that aren't polar, each in its smallest cell, at chemical potentials midway between those of the film's equilibria with its two neighbouring solids. In rev-vdW-DF2's tests of this slab with Cl, CO and an adatom, a finer k-mesh than the energies' moved an energy of adsorption by up to 0.02 eV (1.2%), a wider cell (where the site was the same) by 0.01 eV (1.1%), and more held layers by 0.04 eV (2.9%), where the percentages are of those energies' mean size.", "method": "Plane-wave PAW DFT in our DFT code. rev-vdW-DF2 made the structures and vibrations, from starts that learned potentials proposed, and r²SCAN+rVV10, optB88-vdW and RPBE are single points on those structures. optB88-vdW is close kin to rev-vdW-DF2, so their agreement shows little. RPBE has no dispersion, so it binds large fragments too weakly, to the slab and to each other. A star marks what is adsorbed. Energies are electronic, with no zero-point energy unless they say so. PET-MAD ran with D3 dispersion. The slab is Al32Ni32, with its lowest 32 atoms held, in a cell of 0.94 nm² by 25 Å, with a dipole correction. Its k-mesh is 2×2 shifted for structures and 3×3 for energies, which are extrapolated from a Gaussian smearing of 0.2 eV. Each energy had a search for lower electronic states. rev-vdW-DF2's also tested for a magnet, and the other methods have spin only where it found one. In a bond or a structure the slab's atoms are marked (s) and the layer's (l), and z is from the slab's highest atom under the layer alone. Atoms count as bonded within 1.22 times the sum of their covalent radii plus 0.1 Å, and hollows of different stacking aren't told apart. Wavenumbers are with the slab held still, so by the reduced mass the stretch of a bond to one of its atoms is too low, by up to about half where that atom is much the lighter. The layer is held still too, so the stretch of a heavy atom's bond to one of its light atoms can be several times too low. The layer's copies are spectators, and whatever the equation names is added to them. Every structure has that same count, which stay whole on the slab but are arranged anew, and its energy is taken against the layer alone, as its own search arranged it, which needn't be the lowest way. What is added can squeeze the spectators into the rest of a small cell, which can cost more than on a wide face at this coverage. Only a metal atom that is added, bare or in a complex, may bond to spectators, and not if one of its ligands is their like. Any other bond to one counts as another species, and so as another step. Whether such a layer would form, or last at a process's temperature, isn't tested here.", "the_layer_alone_in_rev-vdW-DF2": {"copies_by_their_bonds": {"C to 2 Al and 2 Ni": 4, "C to 1 Al and 2 Ni": 2}}, "known_errors": ["Against 9 binding energies of H, O and small molecules on Ru, Rh and Ir, derived from measurements, the mean absolute error was 0.33 eV (29% of the mean size) in rev-vdW-DF2, 0.49 (43%) in r²SCAN+rVV10, 0.33 (29%) in optB88-vdW and 0.29 (25%) in RPBE. In rev-vdW-DF2, all of them were too strong. RPBE's error is mostly that of NH₃ and two alkanes, which it binds too weakly or not at all. In rev-vdW-DF2, 7 differences between them of over 0.2 eV (0.61 on average) were 25% off, and 100% had the right sign. So rev-vdW-DF2 missed our pass mark (0.2 eV and 25%, with differences under 50% off and 85% right in sign). Trends between faces are barely tested. No measured case had a halogen, a precursor or a large ligand, or was on Mo or a compound.", "In all 26 whole reactions that were checked against tabulated enthalpies (of metal halides, carbonyls and RuO₄), all four methods put the way from the gaseous precursor to the film too far uphill, by a mean 1.6 to 1.9 eV a molecule (47% to 57% of the mean size). Their spread doesn't show this error, and how it's shared among the steps is unknown.", "That check is of clean faces. Among spectators only two values were checked, water's binding among O on Ru and CO's barrier to burning among O on Rh (with 0.44 of a layer, against the measured 0.5), and the mean absolute error was 0.18 eV (20% of the mean size) in rev-vdW-DF2, 0.33 (37%) in r²SCAN+rVV10, 0.18 (21%) in optB88-vdW and 0.27 (30%) in RPBE. These are too few for a pass.", "A lower arrangement may exist. A fragment that is no step's reactant has seldom had such a start.", "Of 161 random states and tops on covered faces, a search twice as long from another seed found one lower by over 0.1 eV for 29 (18%), by 1.12 eV at most, and only a higher one for 25. It found one for 1 of the 2 that had none.", "In 14 random cases with no spin in the narrower cells, VASP's r²SCAN+rVV10 gave the saddles' heights over their two ends within 0.008 eV of this program's on average (1.0% of their mean size), and 0.04 eV at worst."], "search": "The learned potential PET-MAD relaxed 56 starts, and then 32 changes to the lowest. Some were set aside, as two spectators came within bonding distance (3 starts). Another learned potential relaxed the lowest again. DFT relaxed 5 of the proposed structures.", "reaction": "Al(solid) + CH4(g) → Al(CH3)* + 0.5 H2(g)", "its_energy_eV": {"covered": {"rev-vdW-DF2": -0.53, "r²SCAN+rVV10": -0.58, "optB88-vdW": -0.66, "RPBE": -0.24, "range": "0.42 eV, 84% of their mean size (0.13 eV without RPBE)", "signs": "agree"}, "clean": {"rev-vdW-DF2": -0.31, "r²SCAN+rVV10": -0.39, "optB88-vdW": -0.39, "RPBE": -0.04}}, "rise_from_the_clean_face_eV": {"rev-vdW-DF2": -0.22, "r²SCAN+rVV10": -0.19, "optB88-vdW": -0.27, "RPBE": -0.19, "range": "0.08 eV, 37% of their mean size (0.08 eV without RPBE)", "signs": "agree"}, "in_rev-vdW-DF2": {"bonded": "Al to 2 Al and 1 Ni; Al to a spectator's C (×2)", "bonded_on_the_clean_face": "Al to 2 Al and 2 Ni", "bonds_to_the_slab_Å": {"Al1–Ni(s)": [2.54], "Al1–Al(s)": [2.56, 3.0]}, "own_bonds_Å": {"Al1–C2": 1.96, "C2–H3": 1.1, "C2–H4": 1.1, "C2–H5": 1.1}, "bader_charge_e": 1.42, "bader_charges_e": {"Al1": 2.13, "C2": -0.72, "H3": 0.0, "H4": 0.0, "H5": -0.0}, "work_function_eV": {"the_layer_alone": 4.4, "with_it": 4.21}, "wavenumbers_cm-1": "74 95 114 153 257 309 641 651 656 1176 1401 1403 2935 3007 3015", "to_the_nearest_spectators_Å": ["Al1–C(l) 2.01", "Al1–C(l) 2.18", "Al1–C(l) 3.52"], "structure_Å": "Al1 0.00 0.00 1.87; C2 0.67 0.28 3.68; H3 1.58 -0.32 3.86; H4 0.92 1.34 3.86; H5 -0.07 -0.02 4.43; Al(s) -0.15 1.12 -0.43; Al(s) -2.08 -1.14 0.02; Ni(s) 0.70 -1.29 -0.21; C(l) -0.62 -1.80 1.21; C(l) -1.27 1.61 1.13; C(l) 2.44 2.41 1.08"}, "run_times": ["a search for a fragment's layers with the learned potential PET-MAD (84 atoms): 922 s on 16 vCPUs (AMD EPYC).", "anneals by molecular dynamics, and relaxations with a learned potential, and not DFT (76 atoms): 112 s on one shared H100.", "relaxations with a learned potential, and not DFT, 2 runs (76 to 81 atoms): 1 s each on one shared H100.", "rev-vdW-DF2 relaxation of a slab in our DFT code, 10 runs (76 to 81 atoms): 24 to 186 s each on 16 vCPUs (AMD EPYC, Intel Xeon).", "rev-vdW-DF2 single point on a slab in our DFT code, with a search for lower electronic states, 4 runs (76 to 81 atoms): 24 to 257 s each on 16 vCPUs (AMD EPYC, Intel Xeon).", "a search for a fragment's poses with the learned potential PET-MAD (69 atoms): 110 s on 16 vCPUs (AMD EPYC).", "a search for a fragment's poses among spectators with the learned potential PET-MAD (81 atoms): 319 s on 16 vCPUs (AMD EPYC).", "r²SCAN+rVV10 single point on a slab in our DFT code, with a search for lower electronic states, 2 runs (76 to 81 atoms): 85 to 87 s each on 16 vCPUs (AMD EPYC).", "optB88-vdW single point on a slab in our DFT code, with a search for lower electronic states, 2 runs (76 to 81 atoms): 31 to 40 s each on 16 vCPUs (AMD EPYC).", "RPBE single point on a slab in our DFT code, with a search for lower electronic states, 2 runs (76 to 81 atoms): 23 to 33 s each on 16 vCPUs (AMD EPYC, Intel Xeon).", "rev-vdW-DF2 force constants of an adsorbate by finite differences in our DFT code (81 atoms): 1,016 s on 16 vCPUs (Intel Xeon)."]}